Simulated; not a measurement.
{"formula": "SrFePuO6", "space_group": "P-31c", "property": "relaxed structure and formation energy", "method": {"name": "r²SCAN+U (U = 2.5 eV on Fe)", "program": "dft", "known_error": "On oxides and halides with a U in our tests, it missed measured formation enthalpies by 0.03 eV per atom and volumes by 1% on average."}, "notes": ["A learned potential took the relaxation's first steps, and DFT finished it. No distortion of lower symmetry was looked for, except any that an order of spins or orbitals brings, so the crystal may be unstable against one.", "The values with spin–orbit coupling rest on a further run, with no atom moved and the spins started along c. All the others leave it out. With Pa to Cm we haven't tested the coupling's effect on the formation energy against measurement, and it can differ much between functionals and between programs.", "The hull is built from a list of measured and predicted phases of these elements, in the same method. Most of those were relaxed by a learned potential and then loosely by DFT, which in a few left the potential's cell as it was.", "The energies of the metals with a U, and of O₂, F₂ and Cl₂, each have a shift that is fitted to measured formation enthalpies.", "The density takes Pu's mass number as 244.", "Our list of phases has no other structure of this formula, so none was compared.", "A partly filled 5f shell has several states in r²SCAN, and a calculation can end in one that is up to 0.1 eV per atom above the lowest, with another gap and another ranking of the magnetic orders.", "The moments on plutonium are the spins alone, without the orbital moment, which opposes the spin and is usually as large or larger. The real moments on plutonium, and their order, may be quite different, or they may vanish.", "Plutonium has no stable isotope, so this crystal is radioactive.", "With spin–orbit coupling a gap in r²SCAN+U is usually too narrow, so it needn't be nearer the real one than the gap without.", "r²SCAN+U can choose the wrong magnetic order, or give one to a crystal that really has none."], "caution": "Some of these results are doubtful; see the notes after them.", "structure": {"cell": {"a": 5.334, "c": 10.715}, "sites": [["Sr", "2b", 0, 0, 0], ["Fe", "2c", "1/3", "2/3", 0.25], ["Pu", "2d", "2/3", "1/3", 0.25], ["O", "12i", 0.0042, 0.371, 0.6481]], "relaxed_in": "r²SCAN+U (U = 2.5 eV on Fe)", "before_relaxation": {"source": "a calculated one from the Alexandria database", "space_group": "P-31c", "cell": {"a": 5.38, "c": 10.834}, "sites": [["Sr", "2b", 0, 0, 0], ["Fe", "2c", "1/3", "2/3", 0.25], ["Pu", "2d", "2/3", "1/3", 0.25], ["O", "12i", 0.0042, 0.3707, 0.6482]]}}, "values": {"formation_energy_eV_per_atom": -2.479, "energy_above_hull_meV_per_atom": 72, "band_gap_eV": 1.6, "gap_is_direct": false, "least_direct_gap_eV": 1.71, "density_g_per_cm3": 6.08, "volume_Å3_per_atom": 14.67, "magnetic_order": "ferromagnetic", "kind_of_order_is_decided_in_this_method": false, "net_moment_μB_per_formula_unit": 6.0, "formation_energy_with_spin_orbit_eV_per_atom": -2.554, "band_gap_with_spin_orbit_eV": 1.34, "dimensions_of_bonding": 3, "is_polar": false, "nearest_neighbours_Å": {"Pu–O": 2.0, "Fe–O": 2.03, "Sr–O": 2.53}, "neighbours": {"Sr": "6 O at 2.53 Å [SrO₆ octahedron, angles 85 to 95°]", "Fe": "6 O at 2.03 Å [FeO₆ octahedron, angles 80 to 94°]", "Pu": "6 O at 2.00 Å [PuO₆ octahedron, angles 81 to 94°]", "O": "1 Pu at 2.00 Å, 1 Fe at 2.03 Å and 1 Sr at 2.53 Å"}, "shortest_distances_of_other_pairs_Å": {"Fe–Pu": 3.08}, "lowest_mixture_of_other_formulas": [{"formula": "SrPuO4", "space_group": "Pbcm", "share_of_atoms": 0.667, "formation_energy_eV_per_atom": -3.118, "structure_is_by_analogy": true}, {"formula": "Fe2O3", "space_group": "R-3c", "share_of_atoms": 0.278, "formation_energy_eV_per_atom": -1.703, "structure_is_from": "the Materials Project"}, {"formula": "O2", "share_of_atoms": 0.056}], "energy_above_that_mixture_meV_per_atom": 72}, "notes_on_the_results": {"notes": ["Through its 6 O, Sr shares corners with 6 Fe and 6 Pu. Through its 6 O, Fe shares edges with 3 Pu, and corners with 6 Sr. Through its 6 O, Pu shares edges with 3 Fe, and corners with 6 Sr.", "The formation energy is relative to fcc Sr (ferromagnetic in r²SCAN, unlike the real metal; the moments lower that metal by about 8 meV per Sr atom), Fe's fitted energy, distorted δ-Pu (not its usual form, antiferromagnetic in r²SCAN, unlike the real metal) and O₂'s fitted energy.", "The magnetic order is undecided, since the lowest states are too close to rank with confidence.", "The gap depends on the order: in r²SCAN+U and on the same k-points, another state, with opposed spins and no net moment, has a gap that is 0.07 eV wider.", "Occupations of the d shells' natural orbitals, out of 1 for each spin, with U = 2.5 eV on Fe: Fe, majority 1.00 × 2, 0.99 × 3 and minority 0.27 × 2, 0.10 × 2, 0.08.", "The band gap is indirect, from M to Γ. Both edges of the gap belong to the majority spin. The least direct gap within one spin lies at a point near k = (0.64, −0.32, 0.19). r²SCAN puts the filled 5f levels of plutonium too high and the empty ones too low, so the real gap may be much wider than r²SCAN's, as it was by 1.5 to 2 eV in our tests of three dioxides. Here k is in the reciprocal axes of the conventional cell."]}, "run_times": {"relaxation_and_ground_state": ["The learned potential PET-OMat, first guess at the structure, which DFT may not use (18 atoms): 9 s on 4 vCPUs (AMD EPYC).", "r²SCAN+U single point, 14 runs: from 12 s (18 atoms, 32 k-points, light settings) to 7.3 min (18 atoms, 48 k-points, spin-polarised) on 4 vCPUs, summing to 20 min.", "r²SCAN+U single point, 10 runs (spin-polarised): from 11 s to 31 s (both of those: 18 atoms, 196 k-points) on 16 vCPUs (AMD EPYC), summing to 3.8 min.", "r²SCAN+U relaxation, 5 runs (18 atoms, spin-polarised): from 44 s (48 k-points, 5 steps) to 8.7 min (75 k-points, 17 steps) on 16 vCPUs (AMD EPYC), summing to 15 min.", "r²SCAN+U search for the lowest filling of the orbitals (18 atoms, 12 k-points, spin-polarised, light settings): 41 s on 4 vCPUs (Intel Xeon).", "r²SCAN+U single point with band energies, 3 runs (18 atoms, 196 k-points, spin-polarised): from 20 s to 22 s (both of those: bands at 21 k-points) on 16 vCPUs (AMD EPYC), summing to 64 s.", "r²SCAN+U single point with band energies (18 atoms, 32 k-points, bands at 13 k-points, spin-polarised): 42 s on 4 vCPUs (Intel Xeon).", "r²SCAN+U+SOC single point with band energies, 2 runs (18 atoms, 32 k-points): 54 s (bands at 13 k-points) and 3.1 min (with a search for the band edges over many further k-points) on 16 vCPUs (AMD EPYC).", "Together these used 7.8 vCPU-hours."]}}